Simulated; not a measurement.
{"series": "RuCp(CO)* → Ru(Cp)* + CO* (Cp is cyclopentadienyl, C5H5), on the clean faces of conductors", "what_changes": "the face", "about": "These values are gathered from the members' own records, and the series may have further members that aren't given here. A pair of members is compared in the methods that have both. The methods disagree on it if two put it in opposite orders, each by more than any stated margin, and it's otherwise too close to tell if one is within that margin. Signs are counted likewise. A percentage is null where the mean size is within the margin. Agreement between methods doesn't show that they're right.", "quantities": [{"quantity": "the reaction's energy, in eV", "methods_and_checks": ["Plane-wave PAW DFT. rev-vdW-DF2 made the structures and vibrations, from starts that learned potentials proposed, and r²SCAN+rVV10, optB88-vdW and RPBE are single points on those structures. optB88-vdW is close kin to rev-vdW-DF2, so their agreement shows little, and RPBE has no dispersion, so it binds large fragments too weakly. A star marks what is adsorbed. Each fragment is alone in its cell on a clean face, where a film that grows is crowded and rough. Energies are electronic, with no zero-point energy unless they say so. Against 9 binding energies of H, O and small molecules on Ru, Rh and Ir, derived from measurements, the mean absolute error was 0.33 eV (29% of the mean size) in rev-vdW-DF2, 0.49 (43%) in r²SCAN+rVV10, 0.33 (29%) in optB88-vdW and 0.29 (25%) in RPBE. In rev-vdW-DF2, all of them were too strong. RPBE's error is mostly that of NH₃ and two alkanes, which it binds too weakly or not at all. In rev-vdW-DF2, 7 differences between them of over 0.2 eV (0.61 on average) were 25% off, and 100% had the right sign. So rev-vdW-DF2 missed our pass mark (0.2 eV and 25%, with differences under 50% off and 85% right in sign). Trends between faces are barely tested. No measured case had a halogen, a precursor or a large ligand, or was on Mo or a compound. In all 26 whole reactions that were checked against tabulated enthalpies (of metal halides, carbonyls and RuO₄), all four methods put the way from the gaseous precursor to the film too far uphill, by a mean 1.6 to 1.9 eV a molecule (47% to 57% of the mean size). Their spread doesn't show this error, and how it's shared among the steps is unknown."], "members": [{"member": "Ru(0001)", "rev-vdW-DF2": -0.03, "r²SCAN+rVV10": -0.04, "optB88-vdW": -0.11, "RPBE": -0.29}, {"member": "Ru(10-11)", "rev-vdW-DF2": -0.02, "r²SCAN+rVV10": 0.05, "optB88-vdW": -0.05, "RPBE": -0.16}, {"member": "Ru(10-15)", "note": "RuCp(CO)* has a ring that lies on the slab, and holds its Ru by only one carbon, so it's well on the way to splitting. Ru(Cp)* has a ring that lies on the slab, and holds its Ru by only one carbon, so it's well on the way to splitting.", "rev-vdW-DF2": -0.18, "r²SCAN+rVV10": -0.23, "optB88-vdW": -0.11, "RPBE": 0.06}], "agreement": {"margin": 0.05, "all methods but RPBE": {"on_each_member's_sign": {"agree": 1, "disagree": 0, "too_close_to_tell": 2}, "on_each_pair's_order": {"agree": 1, "disagree": 0, "too_close_to_tell": 2}}, "all methods": {"on_each_member's_sign": {"agree": 0, "disagree": 1, "too_close_to_tell": 2}, "on_each_pair's_order": {"agree": 0, "disagree": 2, "too_close_to_tell": 1}}, "r²SCAN+rVV10 against rev-vdW-DF2": {"on_each_member's_sign": {"agree": 1, "disagree": 0, "too_close_to_tell": 2}, "on_each_pair's_order": {"agree": 2, "disagree": 0, "too_close_to_tell": 1}, "mean_difference": 0.00333, "mean_absolute_difference_as_percent_of_the_mean_size": 56.5, "mean_absolute_difference_in_changes_between_members_as_percent_of_their_mean_size": 75.0}, "optB88-vdW against rev-vdW-DF2": {"on_each_member's_sign": {"agree": 1, "disagree": 0, "too_close_to_tell": 2}, "on_each_pair's_order": {"agree": 1, "disagree": 0, "too_close_to_tell": 2}, "mean_difference": -0.0133, "mean_absolute_difference_as_percent_of_the_mean_size": 78.3, "mean_absolute_difference_in_changes_between_members_as_percent_of_their_mean_size": 93.8}, "RPBE against rev-vdW-DF2": {"on_each_member's_sign": {"agree": 0, "disagree": 1, "too_close_to_tell": 2}, "on_each_pair's_order": {"agree": 0, "disagree": 2, "too_close_to_tell": 1}, "mean_difference": -0.0533, "mean_absolute_difference_as_percent_of_the_mean_size": 278.3, "mean_absolute_difference_in_changes_between_members_as_percent_of_their_mean_size": 312.5}}}, {"quantity": "the barrier, as the rise from the reactants to the highest of them, the top and the products, in eV", "methods_and_checks": ["Plane-wave PAW DFT. rev-vdW-DF2 made the structures and vibrations, from starts that learned potentials proposed, and r²SCAN+rVV10, optB88-vdW and RPBE are single points on those structures. optB88-vdW is close kin to rev-vdW-DF2, so their agreement shows little, and RPBE has no dispersion, so it binds large fragments too weakly. A star marks what is adsorbed. Each fragment is alone in its cell on a clean face, where a film that grows is crowded and rough. Energies are electronic, with no zero-point energy unless they say so. Against 15 barriers of small molecules on Ru, Rh, Ir and NiAl, derived from measurements (three are those of functionals that match molecular beams, one of them RPBE), the mean absolute error was 0.41 eV (46% of the mean size) in rev-vdW-DF2, 0.50 (55%) in r²SCAN+rVV10, 0.35 (39%) in optB88-vdW and 0.16 (18%) in RPBE. On average rev-vdW-DF2 put the 7 from the gas 0.56 eV (77%) too low, the 5 splittings on the surface 0.29 eV (31%) too low and the 3 recombinations 0.28 eV (22%) too high. In rev-vdW-DF2, 29 differences between them of over 0.2 eV (0.87 on average) were 58% off, and 86% had the right sign. So rev-vdW-DF2 missed our pass mark (0.2 eV and 25%, with differences under 50% off and 85% right in sign). RPBE met it. Trends between faces are barely tested. No measured case had a halogen, a precursor or a large ligand, or was on Mo or a silicide. In all 26 whole reactions that were checked against tabulated enthalpies (of metal halides, carbonyls and RuO₄), all four methods put the way from the gaseous precursor to the film too far uphill, by a mean 1.6 to 1.9 eV a molecule (47% to 57% of the mean size). Their spread doesn't show this error, and how it's shared among the steps is unknown."], "members": [{"member": "Ru(0001)", "rev-vdW-DF2": 0.25, "r²SCAN+rVV10": 0.28, "optB88-vdW": 0.2, "RPBE": 0.13}, {"member": "Ru(10-11)", "rev-vdW-DF2": 0.45, "r²SCAN+rVV10": 0.54, "optB88-vdW": 0.35, "RPBE": 0.29}, {"member": "Ru(10-15)", "note": "RuCp(CO)* has a ring that lies on the slab, and holds its Ru by only one carbon, so it's well on the way to splitting. Ru(Cp)* has a ring that lies on the slab, and holds its Ru by only one carbon, so it's well on the way to splitting.", "rev-vdW-DF2": 0.28, "r²SCAN+rVV10": 0.28, "optB88-vdW": 0.28, "RPBE": 0.25}], "agreement": {"margin": 0.05, "all methods but RPBE": {"on_each_member's_sign": {"agree": 3, "disagree": 0}, "on_each_pair's_order": {"agree": 2, "disagree": 0, "too_close_to_tell": 1}}, "all methods": {"on_each_member's_sign": {"agree": 3, "disagree": 0}, "on_each_pair's_order": {"agree": 1, "disagree": 0, "too_close_to_tell": 2}}, "r²SCAN+rVV10 against rev-vdW-DF2": {"on_each_member's_sign": {"agree": 3, "disagree": 0}, "on_each_pair's_order": {"agree": 2, "disagree": 0, "too_close_to_tell": 1}, "mean_difference": 0.04, "mean_absolute_difference_as_percent_of_the_mean_size": 12.2, "mean_absolute_difference_in_changes_between_members_as_percent_of_their_mean_size": 45.0}, "optB88-vdW against rev-vdW-DF2": {"on_each_member's_sign": {"agree": 3, "disagree": 0}, "on_each_pair's_order": {"agree": 2, "disagree": 0, "too_close_to_tell": 1}, "mean_difference": -0.05, "mean_absolute_difference_as_percent_of_the_mean_size": 15.3, "mean_absolute_difference_in_changes_between_members_as_percent_of_their_mean_size": 50.0}, "RPBE against rev-vdW-DF2": {"on_each_member's_sign": {"agree": 3, "disagree": 0}, "on_each_pair's_order": {"agree": 1, "disagree": 0, "too_close_to_tell": 2}, "mean_difference": -0.103, "mean_absolute_difference_as_percent_of_the_mean_size": 31.6, "mean_absolute_difference_in_changes_between_members_as_percent_of_their_mean_size": 65.0}}}]}